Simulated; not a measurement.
{"formula": "Sr3Rh4Sb4", "space_group": "Immm", "property": "electric field gradients and quadrupole couplings", "method": {"name": "r²SCAN", "program": "dft", "known_error": "In our tests on 74 crystals, 83 quadrupole couplings of various elements lay typically 10% from the measured ones, and within 25% four times in five, though small ones can be far off."}, "notes": ["The gradients are for atoms at rest. Vzz is the tensor's principal value of largest size. A coupling is the size of eQVzz/h, for the isotope's tabulated quadrupole moment Q (Stone, IAEA, INDC(NDS)-0833, 2021). A site's number counts its element's sites in the structure's order.", "Spin–orbit coupling is left out, which can move the gradients at and beside Sb. In our tests it moved some heavy elements' by next to nothing, and Bi's in Bi₂Se₃ by over half."], "caution": "Some of these results are doubtful; see the notes after them.", "values": {"sites": {"Sr1": {"Vzz_1e21_V_per_m2": 2.25, "asymmetry": 0.52, "isotope": "87Sr", "quadrupole_coupling_size_MHz": 16.6, "highest_NQR_line_MHz": 2.7}, "Sr2": {"Vzz_1e21_V_per_m2": -1.27, "asymmetry": 0.79, "isotope": "87Sr", "quadrupole_coupling_size_MHz": 9.34, "highest_NQR_line_MHz": 1.48}, "Rh1": {"Vzz_1e21_V_per_m2": 0.89, "asymmetry": 0.72}, "Rh2": {"Vzz_1e21_V_per_m2": 3.55, "asymmetry": 0.89}, "Sb1": {"Vzz_1e21_V_per_m2": 25.8, "asymmetry": 0.18, "Vzz_axis": "along c", "isotope": "121Sb", "quadrupole_coupling_size_MHz": 339, "highest_NQR_line_MHz": 101}, "Sb2": {"Vzz_1e21_V_per_m2": -8.38, "asymmetry": 0.29, "Vzz_axis": "along c (towards a neighbouring Rh)", "isotope": "121Sb", "quadrupole_coupling_size_MHz": 110, "highest_NQR_line_MHz": 32.5}}}, "structure": {"cell": {"a": 4.453, "b": 4.52, "c": 26.626}, "sites": [["Sr", "2a", 0, 0, 0], ["Sr", "4j", 0.5, 0, 0.1468], ["Rh", "4i", 0, 0, 0.2485], ["Rh", "4j", 0.5, 0, 0.3983], ["Sb", "4i", 0, 0, 0.4456], ["Sb", "4j", 0.5, 0, 0.3024]], "relaxed_in": "r²SCAN", "starting_structure": "a calculated one from the Alexandria database"}, "ground_state": {"method": "r²SCAN", "program": "dft", "energy_above_hull_meV_per_atom": 25, "magnetic_order": "none"}, "notes_on_the_results": {"notes": ["By Löwdin's projections, Sb1's p orbital along the axis of Vzz holds 1.00 electrons, and the two across it 1.28 each on average; Sb2's p orbital along the axis of Vzz holds 1.14 electrons, and the two across it 1.12 each on average. These counts move charge from anions to cations, so they compare only between sites with like neighbours, and to about 0.03 electron. In our tests such counts followed large changes of a gradient, but not always those of about 10%.", "At Sr1, Sr2, Rh1 and Rh2, a coarser mesh of k-points may change the gradient by up to a quarter, or by 0.04 × 10²¹ V/m² where it is small.", "Where the asymmetry is near 1, Vzz's sign and axis say little."]}, "run_times": {"this_property": ["r²SCAN single point with electric field gradients (11 atoms, 675 k-points): 26 s on 16 vCPUs (AMD EPYC).", "r²SCAN single point with electric field gradients (11 atoms, 324 k-points): 43 s on 4 vCPUs (AMD EPYC).", "r²SCAN single point (11 atoms, 324 k-points): 60 s on 4 vCPUs (AMD EPYC).", "Together these used 14 vCPU-minutes."]}}